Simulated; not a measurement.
{"formula": "Mg2CdSeS2", "space_group": "Cmc2_1", "property": "point defect", "of": {"defect": "Ni on Mg's site"}, "method": {"name": "r²SCAN+rVV10 supercell at one k-point, searched from several starting structures in PBEsol, corrected for its size, and set against HSE06's band edges", "program": "VASP 6.6.1, with our DFT code for the band edges and the permittivity, and pydefect 0.10.1 for the correction", "known_error": "Twenty-nine levels of Ti to Cu, nearly all in tetrahedral semiconductors, were 0.2 eV from measured ones on average, but both in gaps of over 3.5 eV were 0.8 too high; formation energies were 0.5 eV off for Schottky and Frenkel pairs, nearly all in halides, and a like calculation of neutral oxygen vacancies was 0.8 eV off."}, "notes": ["Charges from +4 to −2 were calculated, in a supercell of 48 atoms whose images lie 9.7 Å apart. There, at one mean-value k-point, away from Γ, VASP relaxed 33 defect structures with PBEsol, and then, with r²SCAN+rVV10, the best at each charge that the defect held. A relaxation stops, often at its first step in the second functional, once it is predicted to gain under 4 meV more in the first or 8 meV in the second, and that gain is counted. One that runs out of steps may have up to 50 meV left. The size correction (after Kumagai and Oba) uses a static permittivity of 7.0 to 7.7 by axis.", "Where Ni has a partly filled d or f shell, its levels are less sure, since r²SCAN misplaces such a shell.", "The remaining notes are on the crystal's structure and ground state.", "The gap in r²SCAN+rVV10 is typically 20 to 30% too narrow, by our tests."], "caution": "Some of these results are doubtful; see the notes after them.", "structure": {"cell": {"a": 12.379, "b": 7.112, "c": 6.644}, "sites": [["Mg", "8b", 0.1739, 0.1601, 0], ["Cd", "4a", 0, 0.3201, 0.4829], ["Se", "4a", 0, 0.3205, 0.8823], ["S", "8b", 0.1735, 0.1604, 0.3684]], "relaxed_in": "r²SCAN+rVV10", "starting_structure": "a calculated one from the Alexandria database"}, "values": {"host_band_gap_eV": 3.44, "stable_charges": [1, 0, -1], "transition_levels": [{"charges": "+1/0", "above_valence_band_eV": 0.74, "below_conduction_band_eV": 2.7}, {"charges": "0/-1", "above_valence_band_eV": 2.8, "below_conduction_band_eV": 0.64}], "formation_energy_with_fermi_level_at_valence_band_top_eV": {"+2": 0.38, "+1": -0.13, "0": 0.61, "-1": 3.41, "-2": 7.62}, "formation_energy_with_fermi_level_in_mid_gap_eV": 0.61, "growth_for_these_energies": {"favours_the_defect": "most", "chemical_potentials_from_elements_at_0_K_eV": {"Ni": -0.2, "Mg": -2.58}, "in_equilibrium_with": ["the phases into which the crystal would decompose, in its place", "solid MgS from the Materials Project", "solid NiS"]}, "unpaired_electrons": {"+1": 3, "0": 2, "-1": 1}, "capture_of_a_carrier": {"charge_before": 1, "captures": "electron", "zero_phonon_line_eV": 2.7, "relaxation_energy_eV": 0.4, "mean_phonon_energy_meV": 34, "huang_rhys_factor": 11.8, "classical_barrier_to_nonradiative_capture_eV": 3.31, "emission_peak_if_radiative_eV": 2.3, "emission_width_at_300_K_eV": 0.36}}, "ground_state": {"method": "r²SCAN+rVV10", "program": "our DFT code", "energy_above_hull_meV_per_atom": 59, "magnetic_order": "none"}, "notes_on_the_results": {"notes": ["Aligned by the mean electrostatic potential, HSE06's valence-band top lies 0.37 eV below r²SCAN+rVV10's, and its conduction-band bottom 0.14 eV above r²SCAN+rVV10's, whose gap is 2.92 eV with the supercell's settings. Unless it is said below, a deep level stays put while those edges move, so its depth changes by that edge's shift.", "At a charge of 0, with two unpaired electrons and 85% of the atoms' spin on one Ni, it has 3 S at 2.30 Å and 1 Se at 2.46 Å, where Mg had 3 S at 2.44 Å and 1 Se at 2.56 Å. At a charge of −1, with one unpaired electron and 94% of the atoms' spin on one Ni, it has 3 S at 2.30 Å and 1 Se at 2.48 Å, where Mg had 3 S at 2.44 Å and 1 Se at 2.56 Å. At a charge of +1, with three unpaired electrons and 65% of the atoms' spin on one Ni, it has 3 S at 2.25 Å and 1 Se at 2.38 Å, where Mg had 3 S at 2.44 Å and 1 Se at 2.56 Å.", "These energies put the crystal 59 meV per atom above its competing phases of other formulas, so it is taken as level with them, which narrows the chemical potentials' range or fixes them.", "At a charge of +1 the defect can capture an electron from the conduction-band bottom, which frees 2.70 eV. The atoms then move, by 2.7 amu^½ Å in mass-weighted distance, and give 0.40 eV to phonons, so the emission peaks at 2.30 eV. Of that relaxation, 0.14 eV is the correction for the cell's size, mostly for the ions' polarisation beyond it. The motion and its forces are only those within the cell. By the forces that set off that motion, the phonons' mean energy is 34 meV, and so the Huang–Rhys factor is 12. That makes the band 0.27 eV wide at half its height in the cold, and 0.36 eV at 300 K. The two states' parabolas cross 3.3 eV up, which is the classical barrier to capture without light. Any error in HSE06's gap passes into these energies. Stiff modes rule the phonons' mean energy, so the Huang–Rhys factor is a lower bound. This isn't the light of a transition within Ni's own d or f shells, which wasn't calculated. In our tests in GaN, this method's emission peaks were 0.15 to 0.9 eV too low.", "These numbers aren't settled, and are only for information. With the Fermi level at the valence-band top, the formation energy came out at 1.66 eV at a charge of +4.", "With the Fermi level less than 0.13 eV above the valence-band top, or less than 0.02 eV below the conduction-band bottom, its energy is below zero, so it would form until it had pushed the Fermi level back. No growth is in equilibrium with so unstable a crystal. Its own atoms' chemical potentials are on average 0.06 eV higher than those that are used, and one element's may be many times that, which would shift the formation energies, but not the levels.", "At a charge of +2, where it isn't stable, the last carriers may be the band's own, which only so small a cell holds near the defect. An electron that might trap itself beside it wasn't sought. Only the nearest neighbours are listed, so longer bonds may be left out. HSE06 often makes so wide a gap too narrow, by a few tenths of an eV or, in the widest, by over 2 eV, so levels may lie further from one edge or both than is given, and one just inside the true gap may be missed. The edges' error also passes into the formation energies of charged states, and of those with a shallow or localised carrier."]}, "run_times": {"this_property": ["Our DFT code, r²SCAN single point, 2 runs (12 atoms): 8 s (36 k-points) and 43 s (128 k-points) on 4 vCPUs.", "Our DFT code, r²SCAN single point with band energies, 3 runs (12 atoms): from 18 s (36 k-points, bands at 4 k-points) to 36 s (36 k-points, bands at 63 k-points) on 4 vCPUs (Intel Xeon), summing to 77 s.", "Our DFT code, HSE06 single point with band energies (12 atoms, 36 k-points, bands at 1 k-point): 70 s on 16 vCPUs (Intel Xeon).", "Our DFT code, r²SCAN DFPT Γ-point phonons, permittivity and Born charges with their ground state (12 atoms, 72 k-points, further k-points of its own for the field's response): 35 s on 16 vCPUs (AMD EPYC).", "pydefect, finite-size charge corrections, 38 runs: 2 to 4 s each on 4 vCPUs, summing to 84 s.", "Its runs, timed or not, include those on the perfect crystal, and any on an element, but not those behind its hull of competing phases."]}}